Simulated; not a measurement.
{"formula": "MgNiCu", "space_group": "Imma", "property": "optical response and colour of a metal", "method": {"name": "r²SCAN", "program": "dft", "known_error": "In our tests on 21 metals, its reflectance near 633 nm missed the measured one by 4 percentage points in the median, but by 19 to 28 in copper, TiN and AuAl₂, and in an earlier test by 38 in VN."}, "notes": ["The spectrum is that of independent particles, without local fields or spin–orbit coupling. The free electrons' damping isn't calculated, but taken as 0.1 eV. The transitions between bands are smeared by 0.1 eV, and their lifetimes, which would smooth peaks and dips, are left out.", "A reflectance is a flat surface's at normal incidence, and the colour is that of its mirror reflection in daylight. They and ε are means over polarisations. The film is free-standing and has that mean ε, and the sunlight is AM1.5G. The sphere is far smaller than the wavelength, and a value for a range is a mean over photon energy.", "r²SCAN puts the filled d bands of Cu too high, so any transitions from them begin too low, in a true metal by some tenths of an eV.", "The lowest plasmon is taken as the first energy at which ε₁ rises through zero with an ε₂ under 2, or under 5 if that zero is sharp. The strongest peak of energy loss can lie far higher. Over 8 eV ε₁ often grazes zero, so the plasmon can be many eV wide, and another zero could have counted. Its energy hasn't been tested against measurement."], "structure": {"cell": {"a": 4.813, "b": 4.893, "c": 6.819}, "sites": [["Mg", "4e", 0, 0.25, 0.6277], ["Ni", "4a", 0, 0, 0], ["Cu", "4c", 0.25, 0.25, 0.25]], "relaxed_in": "r²SCAN", "starting_structure": "a calculated one from the Alexandria database"}, "values": {"unscreened_plasma_energy_of_free_electrons_eV": 5.3, "least_unscreened_plasma_energy_over_polarisations_eV": 5.02, "polarisation_of_plasmon_and_onset": "none, as they are those of the mean ε", "lowest_plasmon_eV": 11.06, "interband_onset_eV": null, "reflectance_percent": {"450 nm": 60, "550 nm": 65, "633 nm": 67, "650 nm": 67}, "permittivity_at_633_nm": {"ε1": -12, "ε2": 18}, "interband_ε2": {"0.5 eV": 85, "0.75 eV": 45, "1 eV": 31, "1.25 eV": 30, "1.5 eV": 25, "2 eV": 17, "3 eV": 9.4, "5 eV": 5.4}, "plasmonic_quality_−ε1/ε2_at_633_nm": 0.64, "colour_CIELAB": {"L*": 84, "a*": 1, "b*": 4, "C*": 4}, "sunlight_absorbed_by_an_opaque_piece_percent": 31, "daylight_through_a_10_nm_film_percent": 27, "width_of_hyperbolic_range_eV": 0.0, "absorption_of_a_small_sphere_in_water_um2_per_um3": {"400 to 700 nm": 19, "700 to 1350 nm": 4.4}, "mean_interband_ε2_from_800_to_2500_nm": 38}, "ground_state": {"method": "r²SCAN", "program": "dft", "energy_above_hull_meV_per_atom": 14, "magnetic_order": "none"}, "notes_on_the_results": {"notes": ["The free electrons' plasma energy is 5.30 eV (5.3 along a, 5.0 along b and 5.6 along c). With the transitions between bands, the lowest plasmon lies at 11.06 eV, where the mean ε₁ rises through zero and ε₂, with the free electrons' part, is 1.3.", "The mean ε₂ of the transitions between bands is already over 1 at 0.3 eV, the lowest energy that is looked at, so no onset is given. A clear window, in which it stays under 1 just above the plasmon, is looked for only where the plasmon lies under 5 eV.", "At 633 nm, depending on the polarisation, it reflects 69% along a, 67% along b and 65% along c, a contrast of 4 points.", "The absorption of a small sphere of it in water has no strong, clear peak between 0.5 and 5 eV, but rises to 100 μm² per μm³ by 5 eV. The sphere's plasmon needs ε₁ near −3.5 and a small ε₂."]}, "run_times": {"this_property": ["r²SCAN single point with independent-particle optics (6 atoms, 9×9×9 k-mesh, 36 empty bands, k·p interpolation between the k-points): 8.4 min on 4 vCPUs (AMD EPYC)."]}}